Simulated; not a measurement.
{"series": "Mn adatoms on faces of Cu", "what_changes": "the face", "about": "These values are gathered from the members' own records, and the series may have further members that aren't given here. A pair of members is compared in the methods that have both. The methods disagree on it if two put it in opposite orders, each by more than any stated margin, and it's otherwise too close to tell if one is within that margin. Signs are counted likewise. A percentage is null where the mean size is within the margin. Agreement between methods doesn't show that they're right.", "quantities": [{"quantity": "barrier for hopping, in the easiest direction, in eV", "methods_and_checks": ["Plane-wave PAW in the DFT code. Sites and paths were searched on a learned potential that was corrected to each member's first method, and were converged in every semilocal one, while any hybrid's values are single points. A barrier for hopping is the highest saddle on the lowest route that was found from the adatom's lowest site to a copy of it, less that site's energy. On flat faces, mostly of metals, r²SCAN+rVV10's barriers have a median error of 26% against 87 measurements, which misses our mark of 20%."], "members": [{"member": "Cu(100)", "r²SCAN+rVV10": 0.414, "PBEsol": 0.501, "RPBE": 0.409}, {"member": "Cu(110)", "r²SCAN+rVV10": 0.14, "PBEsol": 0.165, "RPBE": 0.141}, {"member": "Cu(111)", "r²SCAN+rVV10": 0.029, "PBEsol": 0.03, "RPBE": 0.027}], "agreement": {"margin": 0.02, "all methods": {"on_each_member's_sign": {"agree": 3, "disagree": 0}, "on_each_pair's_order": {"agree": 3, "disagree": 0}}, "PBEsol against r²SCAN+rVV10": {"on_each_member's_sign": {"agree": 3, "disagree": 0}, "on_each_pair's_order": {"agree": 3, "disagree": 0}, "mean_difference": 0.0377, "mean_absolute_difference_as_percent_of_the_mean_size": 19.4, "mean_absolute_difference_in_changes_between_members_as_percent_of_their_mean_size": 22.3}, "RPBE against r²SCAN+rVV10": {"on_each_member's_sign": {"agree": 3, "disagree": 0}, "on_each_pair's_order": {"agree": 3, "disagree": 0}, "mean_difference": -0.002, "mean_absolute_difference_as_percent_of_the_mean_size": 1.4, "mean_absolute_difference_in_changes_between_members_as_percent_of_their_mean_size": 1.6}}}, {"quantity": "barrier for exchange with a surface atom, in eV", "methods_and_checks": ["Plane-wave PAW in the DFT code. Sites and paths were searched on a learned potential that was corrected to each member's first method, and were converged in every semilocal one, while any hybrid's values are single points. In an exchange the adatom takes a surface atom's place, and that atom becomes the adatom. On flat faces, mostly of metals, r²SCAN+rVV10's barriers have a median error of 26% against 87 measurements, which misses our mark of 20%."], "members": [{"member": "Cu(100)", "r²SCAN+rVV10": 1.008, "PBEsol": 0.916, "RPBE": 0.738}, {"member": "Cu(110)", "r²SCAN+rVV10": 0.248, "PBEsol": 0.244, "RPBE": 0.187}], "agreement": {"margin": 0.02, "all methods": {"on_each_member's_sign": {"agree": 2, "disagree": 0}, "on_each_pair's_order": {"agree": 1, "disagree": 0}}, "PBEsol against r²SCAN+rVV10": {"on_each_member's_sign": {"agree": 2, "disagree": 0}, "on_each_pair's_order": {"agree": 1, "disagree": 0}, "mean_difference": -0.048, "mean_absolute_difference_as_percent_of_the_mean_size": 7.6, "mean_absolute_difference_in_changes_between_members_as_percent_of_their_mean_size": 11.6}, "RPBE against r²SCAN+rVV10": {"on_each_member's_sign": {"agree": 2, "disagree": 0}, "on_each_pair's_order": {"agree": 1, "disagree": 0}, "mean_difference": -0.166, "mean_absolute_difference_as_percent_of_the_mean_size": 26.4, "mean_absolute_difference_in_changes_between_members_as_percent_of_their_mean_size": 27.5}}}, {"quantity": "adsorption energy, in eV", "methods_and_checks": ["Plane-wave PAW in the DFT code. Sites and paths were searched on a learned potential that was corrected to each member's first method, and were converged in every semilocal one, while any hybrid's values are single points. An adsorption energy is from the clean slab and the free atom, and is negative where the atom binds. Against 26 measured adsorption energies of metal atoms, nearly all on metals, r²SCAN+rVV10's median error is 26% (0.53 eV; always guessing the measured median gives 15%), and it binds too strongly in 21. That misses our mark of 10%."], "members": [{"member": "Cu(100)", "r²SCAN+rVV10": -2.823, "PBEsol": -3.044, "RPBE": -2.152}, {"member": "Cu(110)", "r²SCAN+rVV10": -3.096, "PBEsol": -3.378, "RPBE": -2.437}, {"member": "Cu(111)", "r²SCAN+rVV10": -2.705, "PBEsol": -2.848, "RPBE": -2.042}], "agreement": {"margin": 0.02, "all methods": {"on_each_member's_sign": {"agree": 3, "disagree": 0}, "on_each_pair's_order": {"agree": 3, "disagree": 0}}, "PBEsol against r²SCAN+rVV10": {"on_each_member's_sign": {"agree": 3, "disagree": 0}, "on_each_pair's_order": {"agree": 3, "disagree": 0}, "mean_difference": -0.215, "mean_absolute_difference_as_percent_of_the_mean_size": 7.5, "mean_absolute_difference_in_changes_between_members_as_percent_of_their_mean_size": 35.5}, "RPBE against r²SCAN+rVV10": {"on_each_member's_sign": {"agree": 3, "disagree": 0}, "on_each_pair's_order": {"agree": 3, "disagree": 0}, "mean_difference": 0.664, "mean_absolute_difference_as_percent_of_the_mean_size": 23.1, "mean_absolute_difference_in_changes_between_members_as_percent_of_their_mean_size": 3.1}}}]}